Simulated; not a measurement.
{"formula": "Ca2AlTaO6", "space_group": "P2_1/c", "property": "relaxed structure and ground state", "method": {"name": "r²SCANh", "program": "dft", "in_general": "The crystal is relaxed with density functional theory in a plane-wave PAW code, using r²SCANh, a hybrid of r²SCAN with a tenth of exact exchange, with spin. DFT starts from a learned potential's guess (PET-MAD or PET-OMat) where that lies near the starting structure, and from the starting structure too where the guess goes far. A few collinear magnetic orders are tried wherever a moment survives, and the relaxation keeps the starting symmetry unless such an order lowers it. All this is at 0 K, for perfectly ordered crystals, without zero-point energy, spin–orbit coupling, a Hubbard U or long-range dispersion forces. Here r²SCAN relaxes each crystal first and searches its magnetic orders. r²SCANh then relaxes it again on a coarser k-mesh, and its energy is corrected to the usual mesh by the change that r²SCAN shows between the two. That leaves an error of about 2 meV per atom in an insulator, and up to 20 in a metal. Where both functionals give a crystal no moments and a gap of over 0.15 eV, and r²SCAN shows that the coarser mesh displaces its structure, that is corrected in the same way."}, "structure": {"cell": {"a": 5.352, "b": 5.411, "c": 9.281, "beta": 125.08}, "sites": [["Ca", "4e", 0.2417, 0.0352, 0.749], ["Al", "2a", 0, 0, 0], ["Ta", "2d", 0.5, 0, 0.5], ["O", "4e", 0.1714, 0.2176, 0.4632], ["O", "4e", 0.2451, 0.7094, 0.4626], ["O", "4e", 0.3164, 0.016, 0.2452]], "relaxed_in": "r²SCANh", "starting_structure": "a calculated one from the Open Quantum Materials Database", "before_relaxation": {"space_group": "P2_1/c", "cell": {"a": 5.363, "b": 5.422, "c": 9.299, "beta": 125.05}, "sites": [["Ca", "4e", 0.2402, 0.0368, 0.7486], ["Al", "2a", 0, 0, 0], ["Ta", "2d", 0.5, 0, 0.5], ["O", "4e", 0.1678, 0.2178, 0.4607], ["O", "4e", 0.2423, 0.7085, 0.4599], ["O", "4e", 0.3206, 0.0173, 0.2447]]}}, "values": {"volume_Å3_per_atom": 11.0, "density_g_per_cm3": 5.8, "formation_energy_eV_per_atom": -3.38, "band_gap_eV": 5.67, "least_direct_gap_eV": 5.76, "magnetic_order": "none"}, "notes_on_the_results": {"notes": ["Relaxed Ca₂AlTaO₆: space group P2_1/c, 20 atoms in the primitive cell, 11.00 Å³ per atom, 5.80 g/cm³", "Neighbours: Ca has 10 O (8 at 2.35 to 2.67 and 2 at 3.01 to 3.03 Å) [2 more O at 3.20 to 3.21 Å]. Al has 6 O (2 at 1.90 and 4 at 1.91 Å) [AlO₆ octahedron]. Ta has 6 O (2 at 1.97 and 4 at 1.98 Å) [TaO₆ octahedron]. O1 has 1 Al at 1.91 Å, 1 Ta at 1.98 Å (Al–O–Ta 156°) and 3 Ca (1 at 2.37, 1 at 2.60 and 1 at 2.65 Å). O2 has 1 Al at 1.91 Å, 1 Ta at 1.98 Å (Al–O–Ta 156°) and 3 Ca (1 at 2.37, 1 at 2.58 and 1 at 2.67 Å). O3 has 1 Al at 1.90 Å, 1 Ta at 1.97 Å (Al–O–Ta 157°) and 4 Ca (2 at 2.35 to 2.46 and 2 at 3.01 to 3.03 Å). The shortest Ca–Al distance is 3.15 Å, Ca–Ta 3.16 Å, Ca–Ca 3.75 Å and Al–Ta 3.80 Å.", "Formation energy: −3.380 eV per atom, from fcc Ca (space group Fm-3m), fcc Al (space group Fm-3m), bcc Ta (space group Im-3m) and O₂ molecules.", "Magnetism: no moments.", "r²SCAN had relaxed the crystal to 11.06 Å³ per atom.", "Band gap (r²SCANh): 5.67 eV, indirect, from a point near k = (0.4, 0.39, −0.4) to Γ. The least direct gap is 5.76 eV, at Γ. On this structure r²SCAN's gap is 4.80 eV, and its least direct gap is 4.88 eV. Here k is in the reciprocal axes of the conventional cell."]}, "run_times": {"this_calculation": ["r²SCAN single point, 3 runs (20 atoms): from 8 s (18 k-points) to 43 s (200 k-points) on 4 vCPUs (Intel Xeon), summing to 73 s.", "r²SCAN single point (20 atoms, 200 k-points): 7 s on 16 vCPUs (AMD EPYC).", "r²SCAN relaxation (20 atoms, 36 k-points, 4 steps): 10 s on 4 vCPUs (Intel Xeon 6975P-C).", "r²SCANh relaxation (20 atoms, 18 k-points, 5 steps): 24 s on 16 vCPUs (AMD EPYC).", "r²SCAN single point with band energies, 2 runs (20 atoms, 36 k-points): 5 s (bands at 40 k-points) and 7 s (bands at 97 k-points) on 16 vCPUs (AMD EPYC).", "r²SCANh single point with band energies (20 atoms, 24 k-points, bands at 3 k-points): 12 s on 16 vCPUs (AMD EPYC).", "Together these used 20 vCPU-minutes."]}}